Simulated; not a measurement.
{"formula": "SrV4O10", "space_group": "P-1", "property": "vacancy", "of": {"defect": "Sr vacancy", "charge": 0}, "method": {"name": "r²SCAN+U (U = 1 eV on V) supercell, relaxed in a fixed cell", "program": "dft"}, "notes": ["It is in a ferromagnetic supercell of 90 atoms that repeats every 10.9 Å.", "In the compound the chemical potential of Sr is at most its element's, and wherever it is lower, the vacancy costs less by as much.", "Only the neutral defect was calculated, though in a crystal with a gap a charged one may cost less.", "The remaining notes are on the crystal's structure and ground state.", "r²SCAN+U can choose the wrong magnetic order, or give one to a crystal that really has none.", "A U can give moments to a compound with one d electron that really has none, as it does the metal SrVO₃, and VO₂, whose ions really pair."], "caution": "The crystal's structure or ground state is in some doubt; see the notes after the results.", "values": {"formation_energy_with_its_atom_put_in_its_element_eV": 7.7, "element_as": "fcc Sr (space group Fm-3m, ferromagnetic in r²SCAN, unlike the real metal; the moments lower that metal by about 8 meV per Sr atom)", "change_of_net_moment_muB": -2.0}, "structure": {"cell": {"a": 6.155, "b": 7.34, "c": 8.951, "alpha": 89.88, "beta": 87.73, "gamma": 72.61}, "sites": [["Sr", "2i", 0.1812, 0.2065, 0.0158], ["V", "2i", 0.1188, 0.9655, 0.6609], ["V", "2i", 0.1335, 0.4709, 0.6604], ["V", "2i", 0.4578, 0.3808, 0.3394], ["V", "2i", 0.4736, 0.8872, 0.3359], ["O", "2i", 0.075, 0.4938, 0.8424], ["O", "2i", 0.0836, 0.9644, 0.8447], ["O", "2i", 0.1564, 0.9655, 0.397], ["O", "2i", 0.1743, 0.4532, 0.4095], ["O", "2i", 0.198, 0.1934, 0.6458], ["O", "2i", 0.2044, 0.7052, 0.6292], ["O", "2i", 0.4344, 0.3631, 0.1625], ["O", "2i", 0.4506, 0.9186, 0.1544], ["O", "2i", 0.4698, 0.8777, 0.6019], ["O", "2i", 0.4704, 0.3874, 0.6327]], "relaxed_in": "r²SCAN+U (U = 1 eV on V)", "starting_structure": "a calculated one from the Materials Project"}, "ground_state": {"method": "r²SCAN+U", "program": "dft", "energy_above_hull_meV_per_atom": 0, "magnetic_order": "ferromagnetic", "kind_of_order_is_decided_in_this_method": false}, "notes_on_the_results": {"notes": ["Relaxing moves the nearest atoms: 7 O by 0.11 Å outwards on average.", "The crystal's gap in r²SCAN+U is 1.21 eV, and the vacancy leaves 3.0 empty states in it, about 0.7 eV above the valence band. Further empty levels lie down to about 0.3 eV under the conduction band.", "If Sr's charge in the crystal is +2, as was assumed, its vacancy leaves two holes. A U can hold them on single atoms, so relaxations were started with them on chosen atoms, and with none chosen. In the lowest, they go mainly to 1 V at 3.7 Å and 1 V at 3.8 Å from the empty site. The moment within those atoms' spheres is 0.0 μB, against 0.7 in the crystal. Of the four starts, one ended in that state. The start on 1 V at 3.7 Å and 1 V at 3.8 Å ended with them on 2 V at 3.8 Å, 0.18 eV higher, and with a net moment of 8.0 μB in the cell against the lowest's 10.0. The start on 1 V at 3.7 Å and 1 V at 5.4 Å ended with them on 1 V at 3.7 Å and 1 V at 3.8 Å, 0.06 eV higher. The start on 1 V at 5.4 Å and 1 V at 6.1 Å ended with them on 1 V at 3.8 Å and 1 V at 5.4 Å, 0.13 eV higher, and with a net moment of 8.0 μB in the cell against the lowest's 10.0. No start put a lone hole on a single anion. Other placements may be lower.", "A learned potential (PET-OMat) gave DFT its first guess, and found no other low minimum by pushing the atoms around this vacancy. Two further starting structures for DFT had a new bond between two of the vacancy's anions. Those gave no clearly lower form. Also relaxed: the same site from a starting structure with bonded anions, 3.06 eV higher (its largest move is O's 1.16 Å and its shortest new contact is O–O at 1.45 Å).", "The remaining notes are on the crystal's structure and ground state.", "The magnetic order is undecided, since the lowest states are too close to rank with confidence."]}, "run_times": {"this_property": ["The learned potential PET-OMat, relaxations of a supercell with a vacancy (89 atoms, 1 defect position): 3.7 min on 16 vCPUs (AMD EPYC).", "r²SCAN+U relaxation in a fixed cell, 12 runs (8 k-points, spin-polarised): from 2.4 min (90 atoms, 7 steps) to 8.0 min (89 atoms, 16 steps) on 16 vCPUs (AMD EPYC), summing to 69 min.", "r²SCAN+U single point, 4 runs (spin-polarised): from 15 s (30 atoms, 24 k-points) to 4.1 min (89 atoms, 3×3×3 k-mesh) on 16 vCPUs (AMD EPYC), summing to 8.7 min.", "Together these used 22 vCPU-hours.", "Its runs, timed or not, include those on the perfect crystal, but not any shared ones behind its element's energy."]}}